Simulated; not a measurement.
{"material": "amorphous Nb₅₀La₃₅Hf₁₅ oxide", "nominal_atomic_percent": {"Hf": 4.88, "La": 11.38, "Nb": 16.26, "O": 67.48}, "how_its_cells_were_made": "The learned potential PET-MAD-S 1.6 cooled 6 melts of about 102 atoms (starting temperature 3800 to 4300 K) at 83 to 94 K/ps, with its pressure corrected to DFT's, to 45% of their starting temperature, and then to 300 K in a few ps. VASP, in r²SCAN+rVV10 without spin, then relaxed each glass's atoms and volume at 0 K. Springs kept the hot anions from pairing. So fast a quench leaves more disorder than a real glass has, and the composition may really crystallise or unmix.", "cell": "Number 3 of 6. One cell's values scatter about the glass's.", "atoms_in_the_cell": {"Hf": 5, "La": 12, "Nb": 16, "O": 68}, "structure": {"method": "A learned potential's quench, last relaxed in r²SCAN+rVV10 by our DFT code.", "cubic_cell_side_angstrom": 11.301, "positions_angstrom": {"Hf": [[4.42, 2.9, 5.38], [9.86, 4.06, 8.58], [5.05, 5.96, 3.8], [8.0, 7.08, 7.02], [7.79, 8.29, 4.11]], "La": [[2.11, 4.89, 3.0], [9.53, 8.3, 9.97], [7.95, 10.84, 1.02], [7.25, 5.85, 1.11], [4.2, 5.82, 7.17], [3.08, 2.18, 8.74], [9.7, 2.18, 3.18], [2.51, 9.38, 8.83], [2.89, 8.99, 4.1], [5.22, 2.52, 1.76], [7.44, 0.78, 7.76], [10.7, 5.49, 5.51]], "Nb": [[1.32, 6.18, 9.06], [10.74, 0.45, 8.88], [10.61, 5.66, 1.63], [3.95, 10.64, 0.3], [0.72, 2.23, 5.91], [2.9, 7.51, 0.83], [10.5, 9.83, 6.46], [1.46, 2.34, 0.96], [4.08, 5.06, 10.59], [6.34, 0.13, 4.04], [7.35, 3.84, 6.07], [0.72, 10.53, 0.76], [10.49, 9.56, 3.35], [5.83, 7.77, 9.96], [5.06, 9.27, 6.5], [8.21, 2.65, 10.86]], "O": [[9.1, 1.7, 0.85], [7.4, 0.02, 5.44], [5.16, 4.83, 2.16], [2.81, 2.87, 2.12], [9.38, 8.21, 2.74], [11.04, 3.61, 6.95], [7.15, 1.34, 10.11], [4.9, 6.8, 0.28], [9.17, 4.74, 2.26], [8.14, 3.17, 7.7], [9.45, 5.76, 7.61], [3.52, 4.69, 4.84], [2.85, 7.09, 10.05], [9.26, 9.62, 4.9], [8.71, 4.39, 10.22], [9.68, 0.16, 7.14], [1.66, 2.58, 10.52], [4.7, 9.21, 10.39], [7.01, 9.89, 3.0], [4.86, 8.03, 8.07], [4.85, 1.47, 3.95], [10.37, 9.73, 0.64], [9.88, 2.09, 9.42], [6.73, 5.54, 6.83], [7.2, 8.18, 11.24], [2.57, 0.47, 1.0], [0.65, 11.24, 10.23], [2.88, 5.35, 0.69], [0.04, 6.16, 3.3], [5.48, 0.15, 0.9], [9.64, 8.48, 7.36], [11.09, 0.95, 5.0], [0.2, 1.04, 1.52], [7.43, 7.85, 8.79], [6.86, 8.48, 5.95], [9.31, 10.68, 9.6], [5.51, 10.71, 7.52], [7.29, 1.28, 2.8], [0.49, 3.52, 4.46], [3.15, 9.39, 6.51], [4.48, 3.28, 10.75], [3.49, 0.06, 9.83], [9.66, 11.09, 2.81], [0.4, 9.21, 5.01], [5.53, 5.85, 9.46], [3.75, 9.17, 1.67], [1.16, 7.03, 1.15], [4.91, 10.1, 4.68], [0.09, 4.94, 9.63], [2.6, 2.06, 5.87], [0.34, 3.95, 1.41], [0.45, 7.81, 9.33], [6.35, 2.23, 6.06], [3.36, 6.94, 2.82], [4.48, 7.34, 5.28], [5.95, 4.29, 4.69], [4.45, 3.46, 7.29], [1.58, 6.25, 7.23], [6.69, 6.91, 3.17], [8.84, 3.73, 4.99], [8.8, 6.85, 5.16], [0.84, 1.47, 7.81], [2.05, 9.31, 11.28], [7.04, 3.52, 0.73], [1.01, 9.79, 2.57], [2.9, 4.75, 9.09], [0.48, 10.15, 7.8], [9.64, 6.65, 0.43]]}}, "density": {"method": "The volume that VASP's r²SCAN+rVV10 gave after the learned potential's quench.", "known_error": "It was 4% from the measured density (root mean square) in 45 oxide glasses and dense films.", "g_per_cm3": 5.91}, "thermal_conductivity": {"method": "Calculated by the harmonic theory of Allen and Feldman, in r²SCAN+rVV10 without spin, by our plane-wave PAW DFT code. That relaxed the cell's atoms again at its volume, to 0.003 eV/Å, and found its force constants by perturbation theory, at 500 eV and Γ. They were interpolated to 4×4×4 wavevectors, with the long-ranged forces of the Born charges. A mode's diffusivity sums its couplings to the others by the heat flux, and we gave that sum's delta function a Gaussian's standard deviation of 1 meV, which is four spacings of the lower half of the modes. The modes have Bose–Einstein statistics, and the structure is frozen at every temperature. Anharmonicity, the long free paths of sound waves, any electrons' heat and a film's interfaces are left out.", "known_error": "It usually reads low, and it failed its check on films. For about 55 bulk oxide glasses at room temperature, it gave a median 0.8 of the measured value, and 0.65 to 1.1 for eight in ten. About a quarter of those were measured as diffusivities, which we multiplied by our own heat capacities. For 19 oxide and nitride films the median was 0.8 too, but that range was 0.5 to 1.6, and it predicted the changes between one laboratory's films no better than assuming none. In–Zn and In–Ga–Zn oxides read 0.45 to 0.75, and no oxide of Hf or Zr could be checked. Other temperatures are nearly unchecked, and the cold values can be much lower still, as Si₃N₄'s was at 100 K.", "cautions": ["Some of these results are doubtful; see the notes after them."], "at_300_k_w_per_m_k": 0.74, "along_x_y_and_z_at_300_k_w_per_m_k": [0.716, 0.739, 0.765], "by_temperature_w_per_m_k": {"100 K": 0.393, "150 K": 0.527, "200 K": 0.623, "250 K": 0.691, "300 K": 0.74, "400 K": 0.802, "500 K": 0.836, "600 K": 0.857}, "notes_on_the_results": {"cautions": ["In this cell, some interpolated modes away from Γ are imaginary, and are left out."]}}, "dielectric_response": {"method": "Perturbation theory in r²SCAN+rVV10 by our DFT code, on a shifted 2×2×2 mesh, with the ions' part from the harmonic modes at Γ. One soft mode can dominate that part in a cell.", "known_error": "These weren't themselves checked against measurements. In 356 oxide cells both constants were a median 2% above those of a method in VASP, whose static constant erred by about 25% against measured oxides. That one was 1.6 to 1.8 times too high for five of nine films with much La or Zr, and only 0.4 to 0.6 of the four highest measured constants, those of Nb₂O₅, SrTa₂O₆, LaLuO₃ and a bismuth borate.", "electronic_dielectric_constant": 4.41, "static_dielectric_constant": 24.3, "mean_born_charges_e": {"Hf": 5.32, "La": 4.43, "Nb": 5.54, "O": -2.48}}, "run_times": ["r²SCAN+rVV10 relaxation, perturbation theory with a field and Allen–Feldman sums in our DFT code (101 atoms): 673 s on 16 vCPUs (AMD EPYC)."]}